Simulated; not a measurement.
{"formula": "MnPd3", "space_group": "I4/mmm", "property": "lattice thermal conductivity", "of": {"temperature_K": 300}, "method": {"name": "the phonons' Boltzmann equation with three-phonon, four-phonon and isotope scattering but none by electrons or spins, and wave-like tunnelling between branches, on forces from r²SCAN", "program": "The DFT code, phono3py 4.13 and FourPhonon 1.3, with our own scripts for the force constants", "known_error": "In our test on six metals, against the lattice's part in published calculations that have the electrons' scattering, three came within 15% and three were about 2 to 4 times too high, and four carbides and nitrides that we checked for their high values were 4 to 9 times too high."}, "notes": ["The conductivity is a mean over directions, for the perfect lattice as it is at 0 K, whether or not that survives to this temperature.", "The force constants were fitted to the forces in 48 randomly displaced supercells, without the long-range forces of Born charges, which need a gap.", "The forces are those of its antiferromagnetic order at 0 K. Heat that the spins carry is left out, and so is their scattering of phonons.", "In r²SCAN the crystal has no gap, or one of under 0.1 eV. Heat that electrons carry, which is most of a good metal's, is left out, and so is their scattering of phonons. In our test, InAs, InSb and black phosphorus, whose calculated gaps are under 0.1 eV, came within 13% of their measured conductivities. Cu, TiC and θ-TaN came within 15% of the lattice's part in published calculations that have that scattering, but W was 4 times as high. Al was about 2 to 3.5 times as high as published even without it.", "The strongest bonds set the cubic forces' share, which says little of a loosely held atom.", "The carriers' medians are weighted by the heat that each mode carries, and that of the free path needn't be the product of the other two. These medians follow whichever modes still carry the heat, so more scattering can raise them.", "Branches are counted from the lowest at each wavevector.", "The phonons' mesh has 1,350 wavevectors, and a listed mode's share of the heat is that of all its equivalent wavevectors together. The modes nearest Γ also stand for the longer waves that the mesh misses, so their shares, and those of the lowest frequencies, depend on the mesh.", "Tunnelling between branches is in the conductivity, and is left out of the shares of the heat and of the medians. Tunnelling isn't calculated again for any figure in grains, with one isotope or without four-phonon scattering.", "The grains' walls are taken to scatter every phonon.", "The heat capacity and the diffusivity too are the vibrations' alone.", "The supercells' electrons are smeared by 0.2 eV, which weakens any anomaly that comes from the Fermi surface.", "Wavevectors q are in the reciprocal axes of the conventional cell.", "The remaining notes are on the crystal's structure and ground state.", "r²SCAN can give a metal moments that are too large, or that the real one lacks, and can choose the wrong order."], "values": {"conductivity_W_per_m_K": 5.1, "conductivity_by_axis_W_per_m_K": {"a": 5.3, "b": 5.3, "c": 4.7}, "isotopically_pure_conductivity_W_per_m_K": 5.2, "conductivity_in_100_nm_grains_W_per_m_K": 4.1, "lattice_thermal_diffusivity_mm2_per_s": 1.9, "isochoric_heat_capacity_MJ_per_m3_K": 2.67, "heat_carriers": {"median_free_path_nm": 11, "median_speed_km_per_s": 2.3, "median_lifetime_ps": 4.5, "percent_of_heat_capacity_that_carries_half_the_heat": 2.8}, "frequency_below_which_heat_is_carried_cm-1": {"50%": 77, "90%": 149}, "percent_of_heat_by_frequency_cm-1": {"0 to 20": 4, "20 to 40": 18, "40 to 60": 16, "60 to 80": 15, "80 to 100": 13, "100 to 120": 10, "120 to 140": 9, "140 to 160": 8, "160 to 180": 4, "over 180": 3}, "percent_of_heat_by_branch": {"1": 16, "2": 15, "3": 26, "4": 6, "5": 7, "6": 4, "7 to 24": 26}, "modes_that_carry_the_most_heat": [{"branch": 3, "at": "q = (1/15, 0, 0)", "equivalent_wavevectors": 4, "frequency_cm-1": 25, "speed_km_per_s": 4.3, "lifetime_ps": 67, "percent_of_heat": 4.6}, {"branch": 3, "at": "q = (1/15, 0, 1/3)", "equivalent_wavevectors": 8, "frequency_cm-1": 44, "speed_km_per_s": 4.7, "lifetime_ps": 18, "percent_of_heat": 3.0}, {"branch": 3, "at": "q = (0, 0, 1/3)", "equivalent_wavevectors": 2, "frequency_cm-1": 31, "speed_km_per_s": 4.3, "lifetime_ps": 42, "percent_of_heat": 1.9}, {"branch": 3, "at": "q = (1/15, 1/15, 1/3)", "equivalent_wavevectors": 8, "frequency_cm-1": 54, "speed_km_per_s": 4.8, "lifetime_ps": 11, "percent_of_heat": 1.7}, {"branch": 2, "at": "q = (1/15, 0, 0)", "equivalent_wavevectors": 4, "frequency_cm-1": 16, "speed_km_per_s": 2.9, "lifetime_ps": 45, "percent_of_heat": 1.3}, {"branch": 3, "at": "q = (1/15, 1/15, 0)", "equivalent_wavevectors": 4, "frequency_cm-1": 40, "speed_km_per_s": 4.8, "lifetime_ps": 17, "percent_of_heat": 1.3}, {"branch": 3, "at": "q = (2/15, 1/15, 0)", "equivalent_wavevectors": 8, "frequency_cm-1": 60, "speed_km_per_s": 4.5, "lifetime_ps": 11, "percent_of_heat": 1.2}, {"branch": 3, "at": "q = (2/15, 1/15, 1/3)", "equivalent_wavevectors": 16, "frequency_cm-1": 71, "speed_km_per_s": 4.6, "lifetime_ps": 5.5, "percent_of_heat": 1.2}], "heat_capacity_weighted_anharmonic_linewidth_percent_of_frequency": 1.8, "cubic_forces_at_classical_thermal_displacements_percent_of_harmonic": 18, "four_phonon_percent_of_heat_carrying_phonons_scattering": 8, "tunnelling_percent_of_conductivity": 8}, "structure": {"cell": {"a": 3.897, "c": 15.656}, "sites": [["Mn", "4e", 0, 0, 0.1243], ["Pd", "4c", 0, 0.5, 0], ["Pd", "4d", 0, 0.5, 0.25], ["Pd", "4e", 0, 0, 0.3749]], "relaxed_in": "r²SCAN", "starting_structure": "a measured one from the Crystallography Open Database"}, "ground_state": {"method": "r²SCAN", "program": "dft", "energy_above_hull_meV_per_atom": 0, "magnetic_order": "antiferromagnetic"}, "notes_on_the_results": {"notes": ["The conductivity would be 8% higher without four-phonon scattering, and 2% lower in the relaxation-time approximation.", "Our own correction for the longest sound waves, which phono3py's mesh samples poorly, gives 7% of the conductivity.", "A separate calculation of its harmonic spectrum, by frozen waves, found no imaginary mode at its own wavevectors."]}, "run_times": {"this_property": ["Drawing of randomly displaced supercells: 2 s on 4 vCPUs (AMD EPYC).", "r²SCAN single point, 50 runs (spin-polarised): from 3.8 min (48 atoms, 30 k-points) to 1.8 h (80 atoms, 28 k-points) on 16 vCPUs, summing to 23 h.", "r²SCAN single point, 2 runs (80 atoms, 48 k-points, spin-polarised): 22 to 25 min each on 32 vCPUs (AMD EPYC).", "phono3py and FourPhonon, phonon Boltzmann transport with three-phonon scattering and randomly sampled four-phonon processes, after a fit of force constants to given forces (8 atoms, 1,350 three-phonon q-points): 4.8 min on 16 vCPUs (Intel Xeon).", "Together these used 389 vCPU-hours."]}}